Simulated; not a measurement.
{"formula": "Tl2RhCl6", "space_group": "R-3", "property": "magnetic ground state among collinear orders", "method": {"name": "r²SCAN+rVV10", "program": "dft", "known_error": "On oxides and halides that come out as metals without a U in our tests, it told rightly whether a magnet has a net moment or is an antiferromagnet in 25 of 44, and gave moments to 32 of 38 that have no magnetic order. Its competing phases and elements may have used any of our builds. Put on one zero, their energies agreed within 0.13 meV per atom in nine of ten, but about one magnetic run in fifty ended in another state."}, "notes": ["The moments are spins alone, and a site's is that within a sphere whose radius is about 0.4 of its atom's shortest bond. That holds only a third to three quarters of a 4d or 5d ion's spin.", "The values with spin–orbit coupling rest on a further run, with no atom moved and the spins started along c. All the others leave it out.", "Without a U, r²SCAN+rVV10 can turn an insulating oxide or halide with moments into a metal.", "The magnetic orders were compared without spin–orbit coupling, which is strong on Rh, and can change which is lowest.", "r²SCAN+rVV10 can give a metal moments that are too large, or that the real one lacks, and can choose the wrong order."], "caution": "Some of these results are doubtful; see the notes after them.", "structure": {"cell": {"a": 6.811, "c": 16.365}, "sites": [["Tl", "6c", 0, 0, 0.2532], ["Rh", "3a", 0, 0, 0], ["Cl", "18f", 0.0143, 0.4733, 0.7479]], "relaxed_in": "r²SCAN+rVV10", "starting_structure": "a calculated one, made by putting other elements into a structure from the Materials Project or the Crystallography Open Database and relaxing it with the learned potential PET-OMat"}, "values": {"magnetic_order": "ferromagnetic", "kind_of_order_is_decided_in_this_method": true, "net_moment_μB_per_formula_unit": 0.94, "magnetisation_T": 0.05, "site_moments_μB": {"Tl": 0.06, "Rh": 0.37, "Cl": 0.05}, "spin_polarisation_at_fermi_level_percent": -55, "with_spin_orbit": {"sizes_of_spin_moments_μB": {"Rh": 0.31}, "net_spin_moment_μB_per_formula_unit": 0.79}, "without_it_on_the_same_k_points": {"sizes_of_spin_moments_μB": {"Rh": 0.36}, "net_spin_moment_μB_per_formula_unit": 0.9}, "list_of_orders": [{"order": "parallel spins", "energy_meV_per_magnetic_atom": 0}, {"order": "spins opposed in all of the Rh–Rh pairs at 6.72 Å (0.2 μB on Rh)", "energy_meV_per_magnetic_atom": 0.5}, {"order": "no moments", "energy_meV_per_magnetic_atom": 21}]}, "ground_state": {"method": "r²SCAN+rVV10", "program": "dft", "energy_above_hull_meV_per_atom": 23}, "notes_on_the_results": {"notes": ["By their coarse meshes of k-points, the list's energies can be several meV off.", "The polarisation is averaged over about 0.1 eV, and is negative since it favours the minority spin.", "This is the lowest state found from seven collinear starts. The list's distances and energies, per Rh, are from rougher runs with fewer k-points, on the structure relaxed from parallel spins. With the two compared states relaxed and with the full k-points, the best other state lies 7.7 meV per Rh higher.", "It isn't a half-metal: the majority spin has a gap of 1.61 eV, but the Fermi level lies 0.06 eV below it."]}}